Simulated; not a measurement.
{"formula": "C9H13NO6S", "space_group": "P2_1", "property": "Bader charges", "method": {"name": "r²SCAN+rVV10, with Bader's analysis of the density", "program": "our DFT code", "known_error": "In our tests on over 100 crystals, our DFT code's and VASP's mean charges of an element differed by 0.01 e in the median, and by about 0.3 e at most, in perchlorates, where our DFT code's match a calculation with all the electrons."}, "notes": ["Sites are numbered by element in the order of the structure's list, and are given only where an element's atoms differ by 0.05 e or more.", "A Bader charge is not an oxidation state: in a salt it's usually smaller, and in an alloy it also counts how the atoms share the space.", "Our own script averages the atoms' charges, and gives any maximum of the density on a bond between two like atoms of a non-metal or metalloid to those atoms.", "The remaining notes are on the crystal's structure and ground state.", "In a crystal of molecules, the gap in r²SCAN+rVV10 was typically 35 to 45% narrower than by G₀W₀ in our tests."], "structure": {"cell": {"a": 6.366, "b": 7.543, "c": 11.476, "beta": 94.21}, "sites": [["C", "2a", 0.0593, 0, 0.4625], ["C", "2a", 0.0673, 0.0361, 0.5814], ["C", "2a", 0.0888, 0.1326, 0.1959], ["C", "2a", 0.2188, 0.9935, 0.2691], ["C", "2a", 0.2253, 0.2843, 0.1605], ["C", "2a", 0.2328, 0.0325, 0.3979], ["C", "2a", 0.2509, 0.1066, 0.636], ["C", "2a", 0.4171, 0.1001, 0.4549], ["C", "2a", 0.4265, 0.1383, 0.5733], ["H", "2a", 0.0379, 0.6843, 0.7544], ["H", "2a", 0.0673, 0.5105, 0.3685], ["H", "2a", 0.0837, 0.4458, 0.581], ["H", "2a", 0.1017, 0.9789, 0.0456], ["H", "2a", 0.1248, 0.4649, 0.8883], ["H", "2a", 0.0777, 0.6449, 0.9666], ["H", "2a", 0.141, 0.8656, 0.2531], ["H", "2a", 0.383, 0.8968, 0.954], ["H", "2a", 0.376, 0.983, 0.2374], ["H", "2a", 0.3982, 0.7591, 0.0547], ["H", "2a", 0.4088, 0.4625, 0.2202], ["H", "2a", 0.4311, 0.6938, 0.3836], ["H", "2a", 0.447, 0.6249, 0.5945], ["O", "2a", 0.0619, 0.1119, 0.8295], ["O", "2a", 0.2507, 0.3187, 0.059], ["O", "2a", 0.2778, 0.3675, 0.7812], ["O", "2a", 0.2982, 0.8249, 0.003], ["O", "2a", 0.3172, 0.3674, 0.2512], ["O", "2a", 0.4464, 0.0937, 0.8444], ["N", "2a", 0.0087, 0.5506, 0.9118], ["S", "2a", 0.2549, 0.1743, 0.7837]], "relaxed_in": "r²SCAN+rVV10", "starting_structure": "a measured one from the Crystallography Open Database"}, "values": {"mean_charges_e": {"C": 0.19, "H": 0.31, "O": -1.32, "N": -1.15, "S": 3.37}, "charges_of_unlike_sites_e": {"C1": -0.04, "C2": -0.02, "C3": 0.33, "C4": 0.0, "C5": 1.72, "C6": -0.01, "C7": -0.22, "C8": -0.01, "C9": -0.02, "H1": 0.08, "H2": 0.1, "H3": 0.07, "H4": 0.52, "H5": 0.52, "H6": 0.51, "H7": 0.07, "H8": 0.62, "H9": 0.07, "H10": 0.63, "H11": 0.66, "H12": 0.06, "H13": 0.06, "O1": -1.4, "O2": -1.24, "O3": -1.41, "O4": -1.24, "O5": -1.23, "O6": -1.41}, "mean_basin_volumes_Å3": {"C": 9.8, "H": 4.4, "O": 17.3, "N": 11.7, "S": 5.1}}, "ground_state": {"method": "r²SCAN+rVV10", "program": "our DFT code", "energy_above_hull_meV_per_atom": 149, "magnetic_order": "none"}, "notes_on_the_results": {"notes": ["The basins leave out 3% of the cell, where the density is under 0.001 electrons per bohr³."]}, "run_times": {"this_property": ["Our DFT code, r²SCAN+rVV10 single point with Bader charges (60 atoms, 72 k-points): 48 s on 16 vCPUs (Intel Xeon)."]}}